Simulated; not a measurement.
{"formula": "Sr2CrWO6", "space_group": "P2_1/c", "property": "infrared spectrum", "method": {"name": "r²SCAN+U (U = 1 eV on Cr and 3 eV on W), from the harmonic vibrations at Γ and the Born charges, with those charges from Berry phases, and with the electronic permittivity in HSE06", "program": "dft", "known_error": "In our tests of r²SCAN on 200 measured infrared and Raman lines of 41 crystals, half of the frequencies were within 1.6% and nine in ten within 7%, soft ones worst, but no intensity was compared with a measurement; none of those tests was on a magnet."}, "notes": ["By symmetry, the optical modes are 12Ag + 12Bg, seen in Raman spectra alone; and 17Au + 16Bu, seen in infrared spectra alone.", "Only a few kinds of bond are examined in naming a mode's motion, so it may also stretch others.", "The lines are at their harmonic, transverse frequencies. Stability away from Γ wasn't calculated. Intensities are areas, averaged over directions and for a mole of the formula as it's written. A relative one has the largest as 100, and is null where symmetry forbids the line. Brackets give the direction of the field that is absorbed. Only the main shares of the kinetic energy are given.", "The values leave out spin–orbit coupling.", "The remaining notes are on the crystal's structure and ground state.", "The gap in r²SCAN+U may be too narrow, but a U on Mo or W can also open a gap in a crystal that is really a metal.", "The magnetic orders were compared without spin–orbit coupling, which is strong on W, and can change which is lowest.", "r²SCAN+U can choose the wrong magnetic order, or give one to a crystal that really has none."], "caution": "Some of these results are doubtful; see the notes after them.", "values": {"infrared_active_lines": 33, "strongest_line_cm-1": 609, "its_intensity_km_per_mol": 1930, "total_intensity_km_per_mol": 12270, "highest_polar_longitudinal_frequency_cm-1": 764, "lines": [{"frequency_cm-1": 46, "symmetry": "Bg", "relative_intensity": null, "raman_active": true, "kinetic_energy": "O 98%"}, {"frequency_cm-1": 49, "symmetry": "Ag", "relative_intensity": null, "raman_active": true, "kinetic_energy": "O 72%, Sr 28%"}, {"frequency_cm-1": 54, "symmetry": "Bg", "relative_intensity": null, "raman_active": true, "kinetic_energy": "O 96%"}, {"frequency_cm-1": 99, "symmetry": "Au (∥ b)", "relative_intensity": 0, "raman_active": false, "kinetic_energy": "Sr 61%, W 29%"}, {"frequency_cm-1": 102, "symmetry": "Ag", "relative_intensity": null, "raman_active": true, "kinetic_energy": "O 50%, Sr 50%"}, {"frequency_cm-1": 103, "symmetry": "Bu (⊥ b)", "relative_intensity": 0, "raman_active": false, "kinetic_energy": "Sr 58%, W 38%"}, {"frequency_cm-1": 109, "symmetry": "Bg", "relative_intensity": null, "raman_active": true, "kinetic_energy": "Sr 98%"}, {"frequency_cm-1": 110, "symmetry": "Au (∥ b)", "relative_intensity": 0, "raman_active": false, "kinetic_energy": "Sr 82%, W 17%"}, {"frequency_cm-1": 135, "symmetry": "Au (∥ b)", "relative_intensity": 15, "raman_active": false, "kinetic_energy": "Sr 61%, W 21%"}, {"frequency_cm-1": 137, "symmetry": "Ag", "relative_intensity": null, "raman_active": true, "kinetic_energy": "Sr 74%, O 26%"}, {"frequency_cm-1": 138, "symmetry": "Bg", "relative_intensity": null, "raman_active": true, "kinetic_energy": "Sr 98%"}, {"frequency_cm-1": 138, "symmetry": "Bu (⊥ b)", "relative_intensity": 5, "raman_active": false, "kinetic_energy": "Sr 46%, W 28%, O 16%"}, {"frequency_cm-1": 142, "symmetry": "Ag", "relative_intensity": null, "raman_active": true, "kinetic_energy": "Sr 72%, O 28%"}, {"frequency_cm-1": 144, "symmetry": "Bu (⊥ b)", "relative_intensity": 12, "raman_active": false, "kinetic_energy": "Sr 62%, W 22%"}, {"frequency_cm-1": 148, "symmetry": "Ag", "relative_intensity": null, "raman_active": true, "kinetic_energy": "Sr 75%, O 25%"}, {"frequency_cm-1": 149, "symmetry": "Bu (⊥ b)", "relative_intensity": 8, "raman_active": false, "kinetic_energy": "Sr 56%, W 22%"}, {"frequency_cm-1": 149, "symmetry": "Au (∥ b)", "relative_intensity": 0, "raman_active": false, "kinetic_energy": "Sr 43%, W 28%, O 15%"}, {"frequency_cm-1": 162, "symmetry": "Au (∥ b)", "relative_intensity": 0, "raman_active": false, "kinetic_energy": "W 80%"}, {"frequency_cm-1": 173, "symmetry": "Bg", "relative_intensity": null, "raman_active": true, "kinetic_energy": "Sr 95%"}, {"frequency_cm-1": 246, "symmetry": "Bu (⊥ b)", "relative_intensity": 0, "raman_active": false, "kinetic_energy": "O 64%, Cr 21%"}, {"frequency_cm-1": 255, "symmetry": "Au (∥ b)", "relative_intensity": 1, "raman_active": false, "kinetic_energy": "O 49%, Cr 42%"}, {"frequency_cm-1": 255, "symmetry": "Ag", "relative_intensity": null, "raman_active": true, "kinetic_energy": "O 100%"}, {"frequency_cm-1": 273, "symmetry": "Au (∥ b)", "relative_intensity": 0, "raman_active": false, "kinetic_energy": "O 46%, Cr 41%"}, {"frequency_cm-1": 278, "symmetry": "Au (∥ b)", "relative_intensity": 14, "raman_active": false, "kinetic_energy": "O 87%"}, {"frequency_cm-1": 285, "symmetry": "Ag", "relative_intensity": null, "raman_active": true, "kinetic_energy": "O 100%"}, {"frequency_cm-1": 286, "symmetry": "Bg", "relative_intensity": null, "raman_active": true, "kinetic_energy": "O 99%"}, {"frequency_cm-1": 287, "symmetry": "Bu (⊥ b)", "relative_intensity": 37, "raman_active": false, "kinetic_energy": "O 80%, W 18%"}, {"frequency_cm-1": 287, "symmetry": "Au (∥ b)", "relative_intensity": 25, "raman_active": false, "kinetic_energy": "O 75%, W 19%"}, {"frequency_cm-1": 295, "symmetry": "Au (∥ b)", "relative_intensity": 13, "raman_active": false, "kinetic_energy": "O 88%"}, {"frequency_cm-1": 298, "symmetry": "Bg", "relative_intensity": null, "raman_active": true, "kinetic_energy": "O 98%"}, {"frequency_cm-1": 300, "symmetry": "Bu (⊥ b)", "relative_intensity": 32, "raman_active": false, "kinetic_energy": "O 50%, W 37%"}, {"frequency_cm-1": 311, "symmetry": "Bu (⊥ b)", "relative_intensity": 6, "raman_active": false, "kinetic_energy": "O 69%, Cr 23%"}, {"frequency_cm-1": 313, "symmetry": "Bu (⊥ b)", "relative_intensity": 15, "raman_active": false, "kinetic_energy": "O 67%, W 20%"}, {"frequency_cm-1": 321, "symmetry": "Au (∥ b)", "relative_intensity": 0, "raman_active": false, "kinetic_energy": "O 50%, Cr 36%"}, {"frequency_cm-1": 325, "symmetry": "Bu (⊥ b)", "relative_intensity": 3, "raman_active": false, "kinetic_energy": "O 83%"}, {"frequency_cm-1": 359, "symmetry": "Bu (⊥ b)", "relative_intensity": 42, "raman_active": false, "kinetic_energy": "Cr 56%, O 41%"}, {"frequency_cm-1": 360, "symmetry": "Au (∥ b)", "relative_intensity": 36, "raman_active": false, "kinetic_energy": "Cr 60%, O 37%"}, {"frequency_cm-1": 362, "symmetry": "Bu (⊥ b)", "relative_intensity": 52, "raman_active": false, "kinetic_energy": "Cr 61%, O 37%"}, {"frequency_cm-1": 374, "symmetry": "Bg", "relative_intensity": null, "raman_active": true, "kinetic_energy": "O 99%"}, {"frequency_cm-1": 389, "symmetry": "Ag", "relative_intensity": null, "raman_active": true, "kinetic_energy": "O 100%"}, {"frequency_cm-1": 404, "symmetry": "Bu (⊥ b)", "relative_intensity": 6, "raman_active": false, "kinetic_energy": "Cr 50%, O 38%"}, {"frequency_cm-1": 408, "symmetry": "Ag", "relative_intensity": null, "raman_active": true, "kinetic_energy": "O 100%"}, {"frequency_cm-1": 410, "symmetry": "Au (∥ b)", "relative_intensity": 3, "raman_active": false, "kinetic_energy": "O 48%, Cr 41%"}, {"frequency_cm-1": 425, "symmetry": "Bg", "relative_intensity": null, "raman_active": true, "kinetic_energy": "O 100%"}, {"frequency_cm-1": 472, "symmetry": "Au (∥ b)", "relative_intensity": 0, "raman_active": false, "kinetic_energy": "O 67%, Cr 25%"}, {"frequency_cm-1": 563, "symmetry": "Au (∥ b)", "relative_intensity": 0, "raman_active": false, "kinetic_energy": "O 95%", "motion": "stretches W–O and Cr–O"}, {"frequency_cm-1": 577, "symmetry": "Bu (⊥ b)", "relative_intensity": 87, "raman_active": false, "kinetic_energy": "O 97%", "motion": "stretches W–O and Cr–O"}, {"frequency_cm-1": 594, "symmetry": "Bu (⊥ b)", "relative_intensity": 14, "raman_active": false, "kinetic_energy": "O 96%", "motion": "stretches W–O and Cr–O"}, {"frequency_cm-1": 598, "symmetry": "Au (∥ b)", "relative_intensity": 56, "raman_active": false, "kinetic_energy": "O 97%", "motion": "stretches W–O and Cr–O"}, {"frequency_cm-1": 604, "symmetry": "Au (∥ b)", "relative_intensity": 51, "raman_active": false, "kinetic_energy": "O 95%", "motion": "stretches W–O and Cr–O"}, {"frequency_cm-1": 609, "symmetry": "Bu (⊥ b)", "relative_intensity": 100, "raman_active": false, "kinetic_energy": "O 96%", "motion": "stretches W–O and Cr–O"}, {"frequency_cm-1": 641, "symmetry": "Ag", "relative_intensity": null, "raman_active": true, "kinetic_energy": "O 100%", "motion": "stretches W–O and Cr–O"}, {"frequency_cm-1": 655, "symmetry": "Bg", "relative_intensity": null, "raman_active": true, "kinetic_energy": "O 100%", "motion": "stretches W–O and Cr–O"}, {"frequency_cm-1": 681, "symmetry": "Ag", "relative_intensity": null, "raman_active": true, "kinetic_energy": "O 100%", "motion": "stretches W–O and Cr–O"}, {"frequency_cm-1": 743, "symmetry": "Bg", "relative_intensity": null, "raman_active": true, "kinetic_energy": "O 100%", "motion": "stretches W–O and Cr–O"}, {"frequency_cm-1": 826, "symmetry": "Bg", "relative_intensity": null, "raman_active": true, "kinetic_energy": "O 100%", "motion": "stretches W–O and Cr–O"}, {"frequency_cm-1": 848, "symmetry": "Ag", "relative_intensity": null, "raman_active": true, "kinetic_energy": "O 100%", "motion": "stretches W–O and Cr–O"}]}, "structure": {"cell": {"a": 5.555, "b": 5.527, "c": 9.682, "beta": 125.27}, "sites": [["Sr", "4e", 0.2493, 0.0064, 0.7488], ["Cr", "2a", 0, 0, 0], ["W", "2d", 0.5, 0, 0.5], ["O", "4e", 0.2136, -0.0001, 0.2489], ["O", "4e", 0.256, 0.7407, 0.0193], ["O", "4e", 0.2839, 0.2448, 0.017]], "relaxed_in": "r²SCAN+U (U = 1 eV on Cr and 3 eV on W)", "starting_structure": "a calculated one from the Alexandria database"}, "ground_state": {"method": "r²SCAN+U", "program": "dft", "energy_above_hull_meV_per_atom": 13, "magnetic_order": "ferrimagnetic"}, "notes_on_the_results": {"notes": ["Those differ slightly, which adds to the error of any difference between the runs, and can by itself fail a check.", "The field's k-mesh was a little too coarse. So HSE06's response is corrected by half of the change that PBEsol+U shows from that mesh to a converged one, since HSE06's electronic permittivity changed by about that share in our tests. Uncorrected, the mean electronic permittivity is 5.99. In our tests HSE06's electronic permittivity was 5% below the measured one in MnO, and 7 to 25% below PBEsol+U's in four oxides.", "The second strongest line, at 577 cm⁻¹, is 87% as strong as the strongest, so a small error could make them change places.", "The Born charges, as means over directions and each element's atoms, are 2.58 for Sr, 4.20 for Cr, 6.69 for W and −2.68 for O. A line's dipole needn't follow from the mean Born charges, since their principal values run from −4.81 to −1.47 for O.", "The remaining notes are on the crystal's structure and ground state.", "The lowest calculated mixture of competing phases rests on the fitted energy of W, with which that metal's compounds are usually off by 0.1 eV for each of its atoms, and seldom by over 0.3. Alloys and other metal-rich compounds of W are left out in r²SCAN+U, and one of them might lower the mixture."]}, "run_times": {"this_property": ["r²SCAN+U finite-difference Γ-point phonons with their ground state (20 atoms, 150 k-points, spin-polarised): 28 min on 16 vCPUs (Intel Xeon).", "r²SCAN+U single point with Berry-phase polarisation, 31 runs (20 atoms, 245 k-points, spin-polarised): 48 s to 4.5 min each on 16 vCPUs, summing to 63 min.", "HSE06 single point (20 atoms, 36 k-points, spin-polarised): 4.3 min on 16 vCPUs (Intel Xeon).", "HSE06 DFPT permittivity and Born charges with their ground state (20 atoms, 36 k-points, spin-polarised): 30 min on 32 vCPUs (Intel Xeon).", "PBEsol+U single point, 4 runs (20 atoms, spin-polarised): from 20 s (24 k-points, light settings) to 24 s (36 k-points) on 4 vCPUs (Intel Xeon), summing to 89 s.", "PBEsol+U single point (20 atoms, 150 k-points, spin-polarised): 19 s on 16 vCPUs (Intel Xeon).", "PBEsol+U search for the lowest filling of the orbitals, 2 runs (20 atoms, 12 k-points, spin-polarised, light settings): 15 s to 2.1 min each on 4 vCPUs (Intel Xeon).", "PBEsol+U single point with band energies, 3 runs (20 atoms, 150 k-points, spin-polarised): from 30 s (bands at 20 k-points) to 61 s (bands at 92 k-points) on 16 vCPUs (Intel Xeon), summing to 2.2 min.", "PBEsol+U DFPT permittivity and Born charges with their ground state (20 atoms, 36 k-points, spin-polarised): 2.5 min on 16 vCPUs (Intel Xeon).", "PBEsol+U DFPT permittivity and Born charges with their ground state (20 atoms, 96 k-points, further k-points of its own for the field's response, spin-polarised): 2.1 min on 16 vCPUs (Intel Xeon).", "Together these used 44 vCPU-hours."]}}